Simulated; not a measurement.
{"formula": "TiNiGe", "space_group": "Pnma", "property": "surface energy and work function", "of": {"face": "(0 0 1)", "termination": "Ni, with Ge at 0.43 Å beneath it as cut"}, "method": {"name": "r²SCAN on a slab", "program": "dft", "known_error": "In our r²SCAN tests, work functions were 0.2 eV too low on average and up to 0.7 (37 faces of 16 crystals), and five elements' mean surface energies within 21% of measurement; compounds' are untested."}, "notes": ["The slab has no spin, so any moment that Ni would take up at the face is left out.", "The surface stress is rough: in our test on one face of a metal, it went from 0.8 to 1.9 N/m with the mesh and the thickness.", "The slab is bare and stoichiometric. A learned potential (PET-OMat) chose its cut and starting positions, from which r²SCAN relaxed it. A reconstruction may have been missed, and no other thickness was tried.", "The remaining notes are on the crystal's structure and ground state.", "A real form can lie above another if it is made at high pressure or temperature. DFT can also misrank two forms, as r²SCAN puts rutile above anatase, and hcp Co above bcc."], "structure": {"cell": {"a": 6.231, "b": 3.723, "c": 7.092}, "sites": [["Ti", "4c", 0.0246, 0.25, 0.1874], ["Ni", "4c", 0.1374, 0.25, 0.56], ["Ge", "4c", 0.2575, 0.25, 0.8796]], "relaxed_in": "r²SCAN", "starting_structure": "a calculated one from the Materials Project", "slab": {"atoms": 24, "thickness_A": 14.2, "surface_cell": {"a": 3.72, "b": 6.23, "gamma": 90.0}}}, "values": {"surface_energy_J_per_m2": 2.36, "work_function_eV": 4.5, "tensile_surface_stress_averaged_over_directions_N_per_m": 2.1, "outer_atoms_move_out_from_slab_middle_A": {"Ni": -0.21}}, "ground_state": {"method": "r²SCAN", "program": "dft", "energy_above_hull_meV_per_atom": 48, "magnetic_order": "none"}, "notes_on_the_results": {"notes": ["The cut breaks 17.2 Ni–Ge (2.35 Å), 17.2 Ti–Ni (2.73 to 2.98 Å), 8.6 Ni–Ni (2.67 Å), 8.6 Ti–Ge (2.62 Å) and 8.6 Ti–Ti (3.26 Å) bonds per nm², for the two new faces together.", "The remaining notes are on the crystal's structure and ground state.", "The crystal lies 48 meV per atom above another structure of this formula, one built by analogy with a form of TiPtGe, in space group F-43m."]}, "run_times": {"this_property": ["The learned potential PET-OMat, first guess at the structure, which DFT may not use (12 atoms): 9 s on 4 vCPUs (AMD EPYC).", "The learned potential PET-OMat, screening and relaxations of candidate slabs, 3 runs (at most 112 atoms): from 70 s (1 face) to 3.9 min (13 faces) on 16 vCPUs (AMD EPYC), summing to 6.4 min.", "r²SCAN relaxation in a fixed cell (60 atoms, 24 k-points, cell with vacuum, 5 steps): 6 s on one H100 GPU.", "r²SCAN single point (60 atoms, 48 k-points, cell with vacuum): 5 s on one H100 GPU.", "r²SCAN single point (12 atoms, 1,344 k-points): 84 s on 4 vCPUs (Intel Xeon 6975P-C).", "r²SCAN relaxation in a fixed cell, 2 runs (24 atoms, 60 k-points, cell with vacuum): 21 s (4 steps) and 27 s (6 steps) on 16 vCPUs (AMD EPYC).", "r²SCAN single point, 4 runs: from 19 s (12 atoms, 1,350 k-points) to 27 s (24 atoms, 120 k-points, cell with vacuum) on 16 vCPUs (AMD EPYC), summing to 86 s.", "Together these used 2.4 vCPU-hours and 11 s of an H100.", "These runs were for 3 cuts of its faces together."]}}